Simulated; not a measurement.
{"formula": "PdF4", "space_group": "Fdd2", "property": "Seebeck coefficient against doping and temperature", "of": {"carriers": "electrons"}, "method": {"name": "Boltzmann equation at a constant relaxation time, on r²SCAN's bands with spin–orbit coupling", "program": "The DFT code and BoltzTraP2 26.3.1"}, "notes": ["Each mass is that of one parabolic band with as many electrons and the same conductivity or Seebeck coefficient. Those are of the electrons alone, and count the undoped crystal's own among them.", "The values without an axis are for grains of all orientations side by side.", "While one sign of carrier conducts, the coefficient depends on how the relaxation time changes with energy, and not on its length. The second set of values has scattering in proportion to the density of states, which in doped crystals missed measurements by more, nearly always falling short, and sometimes had the wrong sign.", "Doping only moves the Fermi level in the static crystal's bands, which is crude at 10²¹ per cm³. Phonon drag and polarons are left out, and whether the crystal can be so doped or so heated isn't calculated.", "The remaining notes are on the crystal's structure and ground state.", "In our tests on compounds of Rh, Ir, Pd, Pt or Au with oxygen or a halogen, the gap in r²SCAN was typically 30 to 50% narrower than HSE06's, which may itself be too wide."], "caution": "Some of these results are doubtful; see the notes after them.", "values": {"net_doping_per_cm3": [1e+18, 1e+19, 1e+20, 1e+21], "seebeck_coefficient_microvolt_per_K": {"300 K": [-805, -606, -408, -213], "600 K": [-846, -647, -449, -248], "900 K": [-458, -654, -469, -269]}, "seebeck_coefficient_with_scattering_by_density_of_states_microvolt_per_K": {"300 K": [-779, -580, -383, -193], "600 K": [-848, -650, -451, -254], "900 K": [-488, -678, -493, -296]}, "seebeck_coefficient_by_axis_microvolt_per_K": {"a": {"300 K": [-829, -631, -432, -233], "600 K": [-860, -662, -463, -262], "900 K": [-542, -668, -480, -279]}, "b": {"300 K": [-806, -607, -409, -217], "600 K": [-849, -651, -452, -252], "900 K": [-401, -655, -472, -272]}, "c": {"300 K": [-782, -583, -385, -188], "600 K": [-822, -624, -425, -225], "900 K": [-444, -634, -449, -249]}}, "conductivity_over_relaxation_time_1e18_per_ohm_m_s": {"300 K": [0.0039, 0.039, 0.39, 3.9], "600 K": [0.0034, 0.034, 0.34, 3.3], "900 K": [0.0061, 0.029, 0.29, 2.8]}, "conductivity_over_relaxation_time_by_axis_1e18_per_ohm_m_s": {"a": {"300 K": [0.0034, 0.034, 0.34, 3.5], "600 K": [0.0034, 0.034, 0.34, 3.4], "900 K": [0.0061, 0.031, 0.3, 3.0]}, "b": {"300 K": [0.0046, 0.046, 0.46, 4.6], "600 K": [0.0041, 0.041, 0.41, 4.0], "900 K": [0.0078, 0.036, 0.35, 3.5]}, "c": {"300 K": [0.0038, 0.038, 0.38, 3.6], "600 K": [0.0027, 0.027, 0.27, 2.5], "900 K": [0.0044, 0.021, 0.21, 2.0]}}, "undoped_seebeck_coefficient_microvolt_per_K": {"600 K": -235, "900 K": -168}, "undoped_seebeck_coefficient_with_scattering_by_density_of_states_microvolt_per_K": {"600 K": -173, "900 K": -199}, "undoped_seebeck_coefficient_by_axis_microvolt_per_K": {"a": {"600 K": -404, "900 K": -289}, "b": {"600 K": -114, "900 K": -87}, "c": {"600 K": -245, "900 K": -161}}, "undoped_conductivity_over_relaxation_time_1e18_per_ohm_m_s": {"600 K": 5.5e-05, "900 K": 0.0051}, "undoped_conductivity_over_relaxation_time_by_axis_1e18_per_ohm_m_s": {"a": {"600 K": 5e-05, "900 K": 0.0048}, "b": {"600 K": 7.3e-05, "900 K": 0.0067}, "c": {"600 K": 4.3e-05, "900 K": 0.0036}}, "undoped_carriers_of_each_sign_per_cm3": {"600 K": 9700000000000000.0, "900 K": 1e+18}, "fermi_level_above_the_conduction_band_bottom_eV": {"300 K": [-0.18, -0.12, -0.06, 0.01], "600 K": [-0.41, -0.29, -0.17, -0.05], "900 K": [-0.61, -0.47, -0.29, -0.11]}, "conductivity_mass_in_electron_masses": {"300 K": [7.2, 7.2, 7.2, 7.2], "600 K": [8.3, 8.3, 8.3, 8.5], "900 K": [9.7, 9.7, 9.8, 10]}, "seebeck_mass_in_electron_masses": {"300 K": [11, 11, 11, 11], "600 K": [7.7, 7.7, 7.6, 7.2], "900 K": [6.0, 6.0, 5.9, 5.7]}, "highest_power_factor_over_relaxation_time_1e10_W_per_m_K2_s": {"300 K": 18, "600 K": 20, "900 K": 20}, "doping_at_that_power_factor_per_cm3": {"300 K": 1e+21, "600 K": 1e+21, "900 K": 1e+21}, "seebeck_coefficient_at_that_power_factor_microvolt_per_K": {"300 K": -213, "600 K": -248, "900 K": -269}, "gap_of_these_bands_eV": 1.29}, "structure": {"cell": {"a": 9.16, "b": 9.426, "c": 5.794}, "sites": [["Pd", "8a", 0, 0, 0], ["F", "16b", 0.1132, 0.0895, 0.7807], ["F", "16b", 0.1144, 0.0915, 0.2589]], "relaxed_in": "r²SCAN", "starting_structure": "a measured one from the Crystallography Open Database"}, "ground_state": {"method": "r²SCAN", "program": "dft", "energy_above_hull_meV_per_atom": 0, "magnetic_order": "none"}, "notes_on_the_results": {"notes": ["The undoped crystal's own electrons and holes change the coefficient by 10 μV/K or more up to 10¹⁹ per cm³ at 900 K, and the second set's often at heavier doping and lower temperature too. Those values hang on the gap, and on giving electrons and holes the same relaxation time. r²SCAN usually makes a gap too narrow. HSE06 gives these bands a gap of 2.97 eV.", "The electrons are so heavy that they may hop rather than move in bands, which the calculation assumes.", "The bands have a gap of 1.29 eV, against a gap of 1.29 eV without spin–orbit coupling.", "Within 0.3 eV of their bottom, the conduction bands have minima at a point near k = (0.14, 0.38, 0) (2 valleys, with one spin), at a point near k = (0.26, 0.43, 0) (2 valleys, with one spin, 0.01 eV higher), at a point near k = (0, 0, 0.71) (2 valleys, 0.04 eV higher), at the zone-boundary point k = (1, 1, 0) (one valley, with one spin, 0.18 eV higher) and further off at other points. Here k is in the reciprocal axes of the conventional cell. Valleys with a barrier of under 15 meV between them count as one. Where the coupling parts the spins, a valley that is named for a point may lie beside it. Where two bands cross, the interpolation can make the crossing look like a valley.", "The sums count the calculated bands' states within 1.2 eV of the band edges, with BoltzTraP2's limit on the Fermi function's argument (fd._FD_XMAX) set to 60. For the second set, our script finds the mean squared velocity at each energy in bins of 0.005 meV, on up to eight randomly shifted k-meshes.", "BoltzTraP2 interpolated the bands from 136 k-points that symmetry leaves distinct, and misses further points near the edges by about 1 meV. As a check, the sums were repeated with those further points in the interpolation, with other random shifts. That changes the given tables of Seebeck coefficients and conductivities by 3% or less, with a coefficient's size taken as at least 86 μV/K and at most 500.", "The undoped values hang on the gap, and the coefficient above all on the assumption that electrons and holes have the same relaxation time. At 600 K they hold only for a perfect crystal, since a real one's defects can outnumber so few carriers. At 300 K so few carriers cross the gap that they aren't given.", "The highest power factor is sought among the dopings of 10¹⁷ to 10²¹ per cm³ that give the coefficient the carriers' own sign, and leave the Fermi level within 0.5 eV of the gap. At 300, 600 and 900 K it is still rising at one of those limits."], "on_the_method": {"known_error": "In our only tests with gaps over 1 eV in r²SCAN, on three oxides and TiCoSb, whose gaps reach 2.2 eV, it fell short of all 14 measured coefficients, typically by a third."}}, "run_times": {"this_property": ["r²SCAN+SOC single point with band energies, 2 runs (10 atoms, 72 k-points): 21 s (bands at 64 k-points) and 26 s (bands at 100 k-points) on 16 vCPUs (AMD EPYC).", "BoltzTraP2, band interpolation and Boltzmann transport, 2 runs (10 atoms, 20 bands): 35 s (164 irreducible k-points) and 38 s (136 irreducible k-points) on 4 vCPUs (AMD EPYC).", "BoltzTraP2, band interpolation and search for valleys (10 atoms, 20 bands, 136 irreducible k-points): 4 s on 4 vCPUs (AMD EPYC).", "Together these used 18 vCPU-minutes."]}}